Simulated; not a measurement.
{"formula": "Rb2NaScBr6", "space_group": "Fm-3m", "property": "refractive index and optical absorption", "method": {"name": "r²SCAN+rVV10 by independent particles, moved to HSE06's gap, without excitons, local fields, phonons or spin–orbit coupling", "program": "dft", "known_error": "In our tests on 54 crystals with direct gaps over 1.2 eV, it missed the refractive index measured below the gap by 3% on average, while Abbe numbers were about a quarter too high, and absorption near the edge was often only half the measured."}, "notes": ["The onsets rest on HSE06's gap, which is too narrow in such halides, and leave out excitons, which lower a real edge and so take back part of that error. In our tests on five, that gap lay from 1.5 eV under the measured edge of absorption to 0.3 above it.", "The remaining notes are on the crystal's structure and ground state.", "The gap of a halide in r²SCAN+rVV10 is typically 25 to 35% too narrow, by our tests."], "caution": "Some of these results are doubtful; see the notes after them.", "structure": {"cell": {"a": 10.878}, "sites": [["Rb", "8c", 0.25, 0.25, 0.25], ["Na", "4a", 0, 0, 0], ["Sc", "4b", 0.5, 0.5, 0.5], ["Br", "24e", 0.2585, 0, 0]], "relaxed_in": "r²SCAN+rVV10", "starting_structure": "a calculated one from the Materials Project"}, "values": {"refractive_index_at_long_wavelengths": 1.77, "electronic_permittivity": 3.14, "refractive_index_at_589_nm": 1.81, "abbe_number": 26, "onset_of_direct_absorption_at_1_per_μm_eV": 4.64, "onset_above_band_gap_eV": 0.12, "onset_of_direct_absorption_at_10_per_μm_eV": 4.9, "direct_absorption_at_589_nm_per_μm": 0, "efficiency_of_an_ideal_solar_cell_0.5_μm_thick_by_direct_absorption_percent": 0.0}, "ground_state": {"method": "r²SCAN+rVV10", "program": "dft", "energy_above_hull_meV_per_atom": 11, "magnetic_order": "none"}, "notes_on_the_results": {"notes": ["Every transition is moved up by 0.98 eV, which makes the least direct gap 4.52 eV, as in HSE06. That is also its band gap.", "The transition across r²SCAN+rVV10's least direct gap, at Γ, is forbidden or nearly so: its Kane energy 2|p|²/m is under 0.01 eV. The first transition at that point whose mean Kane energy is 1 eV or more lies 0.34 eV higher.", "Up to 12 eV, the mean ε₂, smoothed by 0.1 eV, has peaks of 4.1 at 5.1 eV, 2.4 at 6.5 eV, 2.9 at 7.8 eV and 4.2 at 9.1 eV.", "Spin–orbit coupling, which is left out, narrows the least direct gap by 0.11 eV, and may move the onsets by as much.", "The remaining notes are on the crystal's structure and ground state.", "The crystal lies 11 meV per atom above another structure of this formula, one from OQMD in space group P2_1/c."]}, "run_times": {"this_property": ["HSE06 single point with band energies (10 atoms, 16 k-points, bands at 2 k-points): 6 s on 16 vCPUs (Intel Xeon 6975P-C).", "r²SCAN+rVV10 single point with independent-particle optics (10 atoms, 4×4×4 k-mesh, 101 bands, k·p interpolation between the k-points): 36 s on 4 vCPUs (Intel Xeon).", "r²SCAN+rVV10 single point with independent-particle optics (10 atoms, 4×4×4 k-mesh, 1 k-point for the optics, 32 empty bands): 14 s on 4 vCPUs (AMD EPYC).", "Together these used 4.9 vCPU-minutes."]}}